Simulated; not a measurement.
{"formula": "Ti4CoSi", "space_group": "P4/mcc", "property": "Bader charges", "method": {"name": "r²SCAN, with Bader's analysis of the density", "program": "our DFT code", "known_error": "In our tests on over 100 crystals, our DFT code's and VASP's mean charges of an element differed by 0.01 e in the median, and by about 0.3 e at most, in perchlorates, where our DFT code's match a calculation with all the electrons."}, "notes": ["A Bader charge is not an oxidation state: in a salt it's usually smaller, and in an alloy it also counts how the atoms share the space.", "Our own script averages the atoms' charges, and gives any maximum of the density on a bond between two like atoms of a non-metal or metalloid to those atoms.", "Electrons between the atoms, as in an electride, count as an atom's unless the density has a maximum there.", "The remaining notes are on the crystal's structure and ground state.", "r²SCAN puts the magnetic metals Cr, Fe and Co too low in energy beside many of their compounds, so one that has been made can seem unstable, most of all where that element is among its competing phases."], "caution": "The crystal's structure or ground state is in some doubt; see the notes after the results.", "values": {"mean_charges_e": {"Ti": 0.89, "Co": -1.85, "Si": -1.69}, "mean_basin_volumes_Å3": {"Ti": 13.0, "Co": 18.3, "Si": 20.5}}, "structure": {"cell": {"a": 6.035, "c": 4.982}, "sites": [["Ti", "8m", 0.153, 0.33, 0], ["Co", "2a", 0, 0, 0.25], ["Si", "2c", 0.5, 0.5, 0.25]], "relaxed_in": "r²SCAN", "starting_structure": "a calculated one, made by putting other elements into a structure from the Materials Project or the Crystallography Open Database and relaxing it with the learned potential PET-OMat"}, "ground_state": {"method": "r²SCAN", "program": "our DFT code", "energy_above_hull_meV_per_atom": 91, "magnetic_order": "antiferromagnetic", "kind_of_order_is_decided_in_this_method": false}, "notes_on_the_results": {"notes": ["The remaining notes are on the crystal's structure and ground state.", "The magnetic order is undecided, since the lowest states are too close to rank with confidence. DFT often gives a metal weak moments that the real one lacks, so this one's may not be real."]}, "run_times": {"this_property": ["Our DFT code, r²SCAN single point with Bader charges (24 atoms, 224 k-points, spin-polarised): 84 s on 16 vCPUs (Intel Xeon)."]}}